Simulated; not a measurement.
{"formula": "V3WCr", "space_group": "C2/m", "property": "electric field gradients and quadrupole couplings", "method": {"name": "r²SCAN", "program": "dft", "known_error": "In our tests on 74 crystals, 83 quadrupole couplings of various elements lay typically 10% from the measured ones, and within 25% four times in five, though small ones can be far off."}, "notes": ["The gradients are for atoms at rest. Vzz is the tensor's principal value of largest size. A coupling is the size of eQVzz/h, for the isotope's tabulated quadrupole moment Q (Stone, IAEA, INDC(NDS)-0833, 2021). A site's number counts its element's sites in the structure's order.", "Spin–orbit coupling is left out, which can move the gradients at and beside W. In our tests it moved some heavy elements' by next to nothing, and Bi's in Bi₂Se₃ by over half.", "We haven't compared a gradient at W with measurement, so the known error doesn't cover it.", "The remaining notes are on the crystal's structure and ground state.", "r²SCAN puts the magnetic metals Cr, Fe and Co too low in energy beside many of their compounds, so one that has been made can seem unstable, most of all where that element is among its competing phases."], "caution": "Some of these results are doubtful; see the notes after them.", "structure": {"cell": {"a": 15.203, "b": 2.988, "c": 6.006, "beta": 101.79}, "sites": [["V", "4i", 0.1033, 0, 0.0521], ["V", "4i", 0.3005, 0, 0.1554], ["V", "4i", 0.3017, 0, 0.6453], ["W", "4i", 0.4995, 0, 0.2547], ["Cr", "4i", 0.1027, 0, 0.5518]], "relaxed_in": "r²SCAN", "starting_structure": "a calculated one from the Alexandria database"}, "values": {"sites": {"V1": {"Vzz_1e21_V_per_m2": 0.36, "asymmetry": 0.63, "Vzz_axis": "along c", "isotope": "51V", "quadrupole_coupling_size_MHz": 0.45, "highest_NQR_line_MHz": 0.092}, "V2": {"Vzz_1e21_V_per_m2": -0.36, "asymmetry": 0.84, "Vzz_axis": "at 37° to its shortest bond (to Cr)", "isotope": "51V", "quadrupole_coupling_size_MHz": 0.452, "highest_NQR_line_MHz": 0.09}, "V3": {"Vzz_1e21_V_per_m2": 0.49, "asymmetry": 0.32, "Vzz_axis": "at 86° to its shortest bond (to Cr)", "isotope": "51V", "quadrupole_coupling_size_MHz": 0.616, "highest_NQR_line_MHz": 0.131}, "W": {"Vzz_1e21_V_per_m2": -2.44, "asymmetry": 0.34}, "Cr": {"Vzz_1e21_V_per_m2": -0.69, "asymmetry": 0.21, "isotope": "53Cr", "quadrupole_coupling_size_MHz": 2.5, "highest_NQR_line_MHz": 1.26}}}, "ground_state": {"method": "r²SCAN", "program": "dft", "energy_above_hull_meV_per_atom": 50, "magnetic_order": "none"}, "notes_on_the_results": {"notes": ["By Löwdin's projections, V1's d orbitals hold 4.02 electrons, and dxy + dx²−y² − (dxz + dyz)/2 − dz² is 0.00, with z along the axis of Vzz; V2's d orbitals hold 3.98 electrons, and dxy + dx²−y² − (dxz + dyz)/2 − dz² is +0.02, with z along the axis of Vzz; V3's d orbitals hold 3.99 electrons, and dxy + dx²−y² − (dxz + dyz)/2 − dz² is −0.04, with z along the axis of Vzz. These counts move charge from anions to cations, so they compare only between sites with like neighbours, and to about 0.03 electron. A positive imbalance makes Vzz more positive, but uneven p orbitals, which aren't counted, often outweigh it.", "At W and Cr, a coarser mesh of k-points may change the gradient by up to a quarter, or by 0.04 × 10²¹ V/m² where it is small.", "Where the asymmetry is near 1, Vzz's sign and axis say little."]}, "run_times": {"this_property": ["r²SCAN single point with electric field gradients, 2 runs (10 atoms): 28 s (1,617 k-points) and 57 s (3,136 k-points) on 16 vCPUs (AMD EPYC).", "r²SCAN single point (10 atoms, 756 k-points): 20 s on 16 vCPUs (AMD EPYC).", "Together these used 28 vCPU-minutes."]}}